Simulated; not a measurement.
{"formula": "FeTa3S6", "space_group": "P6_322", "property": "a calculation that gave no result", "of": {"calculation": "the vibrations' shifts with pressure"}, "method": {"name": "the vibrations' shifts with pressure, for the crystal as relaxed in r²SCAN", "program": "dft"}, "notes": ["The remaining notes are on the crystal's structure and ground state.", "Without a U, r²SCAN can turn an insulating sulfide or selenide with moments into a metal, as r²SCAN did GaV₄S₈ in our tests, though most such metals had no gap in HSE06 either.", "r²SCAN can give a metal moments that are too large, or that the real one lacks, and can choose the wrong order."], "caution": "The crystal's structure or ground state is in some doubt; see the notes after the results.", "structure": {"cell": {"a": 5.769, "c": 12.318}, "sites": [["Fe", "2c", "1/3", "2/3", 0.25], ["Ta", "2a", 0, 0, 0], ["Ta", "4f", "1/3", "2/3", 0.5018], ["S", "12i", 0, 0.3324, 0.3732]], "relaxed_in": "r²SCAN", "starting_structure": "a calculated one from the Materials Project"}, "ground_state": {"method": "r²SCAN", "program": "dft", "energy_above_hull_meV_per_atom": 0, "magnetic_order": "antiferromagnetic"}, "notes_on_the_results": {"notes": ["The force constants of the relaxed, squeezed and stretched cells couldn't all be had. The electrons, or their response, did not reach self-consistency.", "The remaining notes are on the crystal's structure and ground state.", "A non-collinear magnetic order, of which none was calculated, is likely to be lower.", "In its magnetic order, a distortion shifts atoms by up to 0.01 Å, which is averaged out in the structure that is given."]}, "run_times": {"this_calculation": ["r²SCAN relaxation in a fixed cell, 6 runs (40 atoms, 120 k-points, spin-polarised): from 2.9 min (2 steps) to 4.7 min (4 steps) on 16 vCPUs (AMD EPYC), summing to 22 min.", "r²SCAN finite-difference Γ-point phonons with their ground state, with its SCF unconverged, 2 runs (40 atoms, 120 k-points, spin-polarised): 1.8 to 2.6 h each on 16 vCPUs (AMD EPYC).", "Together these used 76 vCPU-hours."]}}